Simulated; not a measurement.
{"formula": "C8H14N2O2", "space_group": "P-1", "property": "Bader charges", "method": {"name": "r²SCAN+rVV10, with Bader's analysis of the density", "program": "our DFT code", "known_error": "In our tests on over 100 crystals, our DFT code's and VASP's mean charges of an element differed by 0.01 e in the median, and by about 0.3 e at most, in perchlorates, where our DFT code's match a calculation with all the electrons."}, "notes": ["Sites are numbered by element in the order of the structure's list, and are given only where an element's atoms differ by 0.05 e or more.", "A Bader charge is not an oxidation state: in a salt it's usually smaller, and in an alloy it also counts how the atoms share the space.", "Our own script averages the atoms' charges, and gives any maximum of the density on a bond between two like atoms of a non-metal or metalloid to those atoms.", "The remaining notes are on the crystal's structure and ground state.", "In a crystal of molecules, the gap in r²SCAN+rVV10 was typically 35 to 45% narrower than by G₀W₀ in our tests."], "structure": {"cell": {"a": 6.769, "b": 7.129, "c": 8.675, "alpha": 83.71, "beta": 84.57, "gamma": 83.69}, "sites": [["C", "2i", -0.0053, 0.007, 0.2294], ["C", "2i", 0.0785, 0.7076, 0.6217], ["C", "2i", 0.0798, 0.1355, 0.3305], ["C", "2i", 0.2084, 0.3001, 0.9677], ["C", "2i", 0.2727, 0.2135, 0.2534], ["C", "2i", 0.3061, 0.5215, 0.1384], ["C", "2i", 0.363, 0.5083, 0.2975], ["C", "2i", 0.4421, 0.0594, 0.2248], ["H", "2i", 0.0323, 0.6324, 0.5303], ["H", "2i", 0.0733, 0.91, 0.869], ["H", "2i", 0.0491, 0.3171, 0.9519], ["H", "2i", 0.1223, 0.0663, 0.7012], ["H", "2i", 0.1124, 0.6056, 0.7214], ["H", "2i", 0.1061, 0.8996, 0.1846], ["H", "2i", 0.129, 0.0505, 0.4352], ["H", "2i", 0.2169, 0.7681, 0.5775], ["H", "2i", 0.2858, 0.392, 0.8787], ["H", "2i", 0.266, 0.1533, 0.9558], ["H", "2i", 0.3999, 0.9601, 0.1496], ["H", "2i", 0.419, 0.6145, 0.3571], ["H", "2i", 0.4275, 0.8753, 0.8306], ["H", "2i", 0.4772, 0.9817, 0.336], ["O", "2i", 0.3099, 0.6594, 0.0397], ["O", "2i", 0.374, 0.2687, 0.5008], ["N", "2i", 0.2461, 0.3502, 0.1185], ["N", "2i", 0.3433, 0.3373, 0.3642]], "relaxed_in": "r²SCAN+rVV10", "starting_structure": "a measured one from the Crystallography Open Database"}, "values": {"mean_charges_e": {"C": 0.36, "H": 0.05, "O": -0.91, "N": -0.89}, "charges_of_unlike_sites_e": {"C1": -0.04, "C2": -0.03, "C3": 0.06, "C4": 0.34, "C5": 0.61, "C6": 1.52, "C7": 0.47, "C8": -0.05, "H1": 0.01, "H2": 0.02, "H3": 0.06, "H4": 0.03, "H5": 0.02, "H6": 0.03, "H7": 0.03, "H8": 0.02, "H9": 0.06, "H10": 0.05, "H11": 0.05, "H12": 0.18, "H13": 0.06, "H14": 0.07, "O1": -1.25, "O2": -0.57, "N1": -1.26, "N2": -0.51}, "mean_basin_volumes_Å3": {"C": 8.3, "H": 6.1, "O": 17.1, "N": 9.4}}, "ground_state": {"method": "r²SCAN+rVV10", "program": "our DFT code", "energy_above_hull_meV_per_atom": 198, "magnetic_order": "none"}, "notes_on_the_results": {"notes": ["The remaining notes are on the crystal's structure and ground state.", "Its volume ends 7% smaller than in the measured structure from which it began. The calculation leaves out thermal and zero-point expansion.", "Another structure of this formula, in space group Pbca, made of separate C₄H₇ON molecules, lies 66 meV per atom below the crystal."]}, "run_times": {"this_property": ["Our DFT code, r²SCAN+rVV10 single point with Bader charges (52 atoms, 108 k-points): 50 s on 16 vCPUs (Intel Xeon)."]}}